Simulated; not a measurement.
{"formula": "Ba5SrBi4", "space_group": "C2/m", "property": "Bader charges", "method": {"name": "r²SCAN+rVV10, with Bader's analysis of the density", "program": "our DFT code", "known_error": "In our tests on over 100 crystals, our DFT code's and VASP's mean charges of an element differed by 0.01 e in the median, and by about 0.3 e at most, in perchlorates, where our DFT code's match a calculation with all the electrons."}, "notes": ["A Bader charge is not an oxidation state: in a salt it's usually smaller, and in an alloy it also counts how the atoms share the space.", "Our own script averages the atoms' charges, and gives any maximum of the density on a bond between two like atoms of a non-metal or metalloid to those atoms.", "Electrons between the atoms, as in an electride, count as an atom's unless the density has a maximum there.", "The values leave out spin–orbit coupling."], "caution": "The crystal's structure or ground state is in some doubt; see the notes after the results.", "values": {"mean_charges_e": {"Ba": 1.22, "Sr": 1.37, "Bi": -1.87}, "mean_basin_volumes_Å3": {"Ba": 33.8, "Sr": 25.5, "Bi": 64.7}}, "structure": {"cell": {"a": 18.2, "b": 5.764, "c": 8.634, "beta": 89.9}, "sites": [["Ba", "2a", 0, 0, 0], ["Ba", "4i", 0.3411, 0, 0.9857], ["Ba", "4i", 0.3414, 0, 0.5179], ["Sr", "2c", 0, 0, 0.5], ["Bi", "4i", 0.1852, 0, 0.2498], ["Bi", "4i", 0.485, 0, 0.2549]], "relaxed_in": "r²SCAN+rVV10", "starting_structure": "a calculated one from the Alexandria database"}, "ground_state": {"method": "r²SCAN+rVV10", "program": "our DFT code", "energy_above_hull_meV_per_atom": 75, "magnetic_order": "none"}, "notes_on_the_results": {"notes": ["The remaining notes are on the crystal's structure and ground state.", "The ground state's bands, in r²SCAN+rVV10, touch or overlap only slightly, and that functional can close a real gap.", "Spin–orbit coupling takes the ground state's density of states at the Fermi level from 0.07 to 0.09 per eV per atom."]}, "run_times": {"this_property": ["Our DFT code, r²SCAN+rVV10 single point with Bader charges (10 atoms, 192 k-points): 22 s on 16 vCPUs (AMD EPYC)."]}}